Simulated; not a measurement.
{"formula": "KAgZnCl5", "space_group": "C2/c", "property": "Bader charges", "method": {"name": "r²SCAN+rVV10, with Bader's analysis of the density", "program": "our DFT code", "known_error": "In our tests on over 100 crystals, our DFT code's and VASP's mean charges of an element differed by 0.01 e in the median, and by about 0.3 e at most, in perchlorates, where our DFT code's match a calculation with all the electrons."}, "notes": ["Sites are numbered by element in the order of the structure's list, and are given only where an element's atoms differ by 0.05 e or more.", "A Bader charge is not an oxidation state: in a salt it's usually smaller, and in an alloy it also counts how the atoms share the space.", "Our own script averages the atoms' charges, and gives any maximum of the density on a bond between two like atoms of a non-metal or metalloid to those atoms.", "The remaining notes are on the crystal's structure and ground state.", "r²SCAN+rVV10 can choose the wrong magnetic order, or give one to a crystal that really has none."], "caution": "The crystal's structure or ground state is in some doubt; see the notes after the results.", "values": {"mean_charges_e": {"K": 0.87, "Ag": 0.87, "Zn": 1.18, "Cl": -0.58}, "charges_of_unlike_sites_e": {"Cl1": -0.44, "Cl2": -0.66, "Cl3": -0.58}, "mean_basin_volumes_Å3": {"K": 21.2, "Ag": 16.7, "Zn": 12.8, "Cl": 31.2}}, "structure": {"cell": {"a": 8.35, "b": 11.867, "c": 9.012, "beta": 112.25}, "sites": [["K", "4e", 0, 0.3372, 0.25], ["Ag", "4a", 0, 0, 0], ["Zn", "4e", 0, 0.6756, 0.25], ["Cl", "4e", 0, 0.0699, 0.25], ["Cl", "8f", 0.1129, 0.2238, 0.6051], ["Cl", "8f", 0.1863, 0.4436, 0.9394]], "relaxed_in": "r²SCAN+rVV10", "starting_structure": "a calculated one from the Alexandria database"}, "ground_state": {"method": "r²SCAN+rVV10", "program": "our DFT code", "energy_above_hull_meV_per_atom": 32, "magnetic_order": "antiferromagnetic"}, "notes_on_the_results": {"notes": ["The remaining notes are on the crystal's structure and ground state.", "In r²SCAN+rVV10, a gap as narrow as this crystal's is often half the real one, or less."]}, "run_times": {"this_property": ["Our DFT code, r²SCAN+rVV10 single point with Bader charges (16 atoms, 100 k-points, spin-polarised): 39 s on 16 vCPUs (AMD EPYC)."]}}